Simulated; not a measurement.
{"formula": "GdCo4B", "space_group": "P6/mmm", "property": "orbital make-up of the electronic states", "method": {"name": "r²SCAN, with Löwdin's projections of the states", "program": "our DFT code", "known_error": "In our tests on 61 crystals, our DFT code and VASP agreed within 0.05 eV on a centre and 1 point on a share nine times in ten, but another choice of orbitals often changes a share by 10 to 60% of itself, and typically moves a centre by 0.1 eV, or by 0.3 for an early metal's d and 0.7 for a metal's p."}, "notes": ["Our DFT code projects the states on free atoms' orbitals, made orthogonal by Löwdin's method, and our own script averages over energy, so counts and shares are approximate.", "A shell's centre is the mean energy of the middle 80% of its filled states, over all its element's atoms, and its marks are the means around their 10% and 90% points. Its count includes its share of the bonds, so a formally empty shell has one too.", "r²SCAN puts Gd's filled 4f states about 3 eV too high, and its empty ones too low.", "Energies are from the Fermi level, and states are counted down to −12 eV, or −17 for Gd 5d and B 2p. A shell may have gaps between its marks, so its centre is a mean and needn't be a level. Weight in a distant band can pull a mark far out, and the centre too.", "Densities of states are of both spins, and are converged to about 5%, except beside narrow peaks and in dips. Those at the Fermi level are averaged over about 0.1 eV, so beside a steep edge they take in its tail.", "The rest of the states lies in shells that aren't named, such as most elements' outer s, or in no orbital, as between the atoms. Most metals' empty p shells aren't projected on, so their neighbours' counts and shares take in part of that weight.", "The d shell of Gd is wide enough to take in part of the neighbours' states, so its weight in the filled states and at the Fermi level can be too high.", "These states are calculated without spin–orbit coupling, which would split Gd 4f.", "The remaining notes are on the crystal's structure and ground state.", "r²SCAN puts the magnetic metals Cr, Fe and Co too low in energy beside many of their compounds, so one that has been made can seem unstable, most of all where that element is among its competing phases.", "r²SCAN can give a metal moments that are too large, or that the real one lacks, and can choose the wrong order."], "caution": "The crystal's structure or ground state is in some doubt; see the notes after the results.", "structure": {"cell": {"a": 5.047, "c": 6.766}, "sites": [["Gd", "1a", 0, 0, 0], ["Gd", "1b", 0, 0, 0.5], ["Co", "2c", "1/3", "2/3", 0], ["Co", "6i", 0.5, 0, 0.286], ["B", "2d", "1/3", "2/3", 0.5]], "relaxed_in": "r²SCAN", "starting_structure": "a calculated one from the Materials Project"}, "values": {"filled_shells": {"Gd 5d": {"electrons_per_atom": 2.4, "centre_eV": -2.92, "lower_mark_eV": -6.3, "upper_mark_eV": -0.8}, "Gd 4f": {"electrons_per_atom": 7.0, "centre_eV": -4.79, "lower_mark_eV": -5.0, "upper_mark_eV": -4.5}, "Co 3d": {"electrons_per_atom": 7.8, "centre_eV": -2.5, "lower_mark_eV": -4.5, "upper_mark_eV": -0.8}, "B 2p": {"electrons_per_atom": 2.7, "centre_eV": -4.15, "lower_mark_eV": -6.4, "upper_mark_eV": -1.4}}, "states_at_the_fermi_level_per_eV_per_atom": 0.57, "mean_states_per_eV_per_atom_in_ranges_from_the_fermi_level": {"−1.5 to 0 eV": 0.92, "−0.3 to 0 eV": 0.62, "0 to 0.3 eV": 0.81, "0 to 1.5 eV": 0.77}, "shares_at_the_fermi_level_percent": {"Co 3d": 74, "Gd 5d": 8, "B 2p": 7, "Gd 4f": 1, "the rest": 11}, "states_at_the_fermi_level_per_eV_per_atom_of_its_element": {"Gd 5d": 0.26, "Gd 4f": 0.025, "Co 3d": 0.63, "B 2p": 0.25}}, "ground_state": {"method": "r²SCAN", "program": "our DFT code", "energy_above_hull_meV_per_atom": 44, "magnetic_order": "ferrimagnetic"}, "notes_on_the_results": {"notes": ["Within 1.5 eV of the Fermi level the density of states, per eV and atom and averaged over about 0.1 eV, is highest (1.46) at the lower end of that range. Within 1.5 eV of the Fermi level it is lowest (0.55) at −0.05 eV.", "The remaining notes are on the crystal's structure and ground state.", "In its magnetic order, a distortion strains the crystal by up to 1.3% and shifts atoms by up to 0.03 Å, which is averaged out in the structure that is given."]}, "run_times": {"this_property": ["Our DFT code, r²SCAN single point with density of states (12 atoms, 384 k-points, 2,250-point k-mesh for the density of states, spin-polarised): 99 s on 16 vCPUs (AMD EPYC)."]}}